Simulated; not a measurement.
{"formula": "AgOs(PO4)2", "space_group": "C2/m", "property": "a calculation that gave no result", "of": {"calculation": "magnetocrystalline anisotropy", "settings": {"functional": "r2SCAN", "self-consistent": false}}, "method": {"name": "magnetocrystalline anisotropy, for the crystal as relaxed in r²SCAN", "program": "dft"}, "notes": ["The remaining notes are on the crystal's structure and ground state.", "The magnetic orders were compared without spin–orbit coupling, which is strong on Os, and can change which is lowest.", "r²SCAN can choose the wrong magnetic order, or give one to a crystal that really has none."], "caution": "The crystal's structure or ground state is in some doubt; see the notes after the results.", "structure": {"cell": {"a": 8.121, "b": 5.203, "c": 7.632, "beta": 94.47}, "sites": [["Ag", "2a", 0, 0, 0], ["Os", "2c", 0, 0, 0.5], ["P", "4i", 0.3394, 0, 0.2913], ["O", "4i", 0.2285, 0, 0.4482], ["O", "4i", 0.254, 0, 0.1129], ["O", "8j", 0.0454, 0.2602, 0.6818]], "relaxed_in": "r²SCAN", "starting_structure": "a calculated one from the Alexandria database"}, "ground_state": {"method": "r²SCAN", "program": "dft", "energy_above_hull_meV_per_atom": 26, "magnetic_order": "antiferromagnetic"}, "notes_on_the_results": {"notes": ["The anisotropy is not settled, since second variation couldn't be solved, and self-consistent runs alone aren't made for an order of so low a symmetry. The finest k-mesh has 54 points, with a smearing of 0.05 eV.", "The remaining notes are on the crystal's structure and ground state.", "In its magnetic order, a distortion strains the crystal by up to 0.5% and shifts atoms by up to 0.07 Å, which is averaged out in the structure that is given.", "Without a U, the gap in r²SCAN of a compound with moments on an open d shell can be several times too narrow."]}, "run_times": {"this_calculation": ["r²SCAN single point with force-theorem magnetic anisotropy, stopped by an error (24 atoms, 54 k-points, spin-polarised): 84 s on 16 vCPUs (Intel Xeon).", "r²SCAN single point (24 atoms, 54 k-points, spin-polarised): 58 s on 16 vCPUs (Intel Xeon).", "pymatgen, Ewald sums of magnetic dipoles: 1 s on 4 vCPUs (Intel Xeon).", "Together these used 38 vCPU-minutes."]}}